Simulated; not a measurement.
{"formula": "Fe2GeO4", "space_group": "Fd-3m", "property": "relaxed structure and ground state", "method": {"name": "PBE+U (U = 3.5 eV on Fe)", "program": "dft", "in_general": "The crystal is relaxed with density functional theory in a plane-wave PAW code, using PBE+U, with spin. That is PBE, a GGA functional, with Dudarev's U of 2.4 eV on V, 2.8 eV on Cr, 3.9 eV on Mn, 3.5 eV on Fe, 3.32 eV on Co, 6.2 eV on Ni, 4.38 eV on Mo and 6.2 eV on W. DFT starts from a learned potential's guess (PET-MAD or PET-OMat) where that lies near the starting structure, and from the starting structure too where the guess goes far. A few collinear magnetic orders are tried wherever a moment survives, and the relaxation keeps the starting symmetry unless such an order, or an order of the orbitals, lowers it. All this is at 0 K, for perfectly ordered crystals, without zero-point energy, spin–orbit coupling or long-range dispersion forces. Each U acts on the metal's d orbitals, made orthogonal to its neighbours' orbitals. The values are those that Wang et al. use (2021, Sci. Rep. 11, 15496), but we refitted V's, Cr's and Fe's to measured enthalpies, since theirs act on other orbitals and are too strong on these. With a U the d electrons can settle in several states, so the DFT code searches for the lowest within the cell. Where its orbitals have less symmetry than the crystal, the atoms are free to follow.", "caveats": ["The reference energies of O₂, F₂, Cl₂ and each metal with a U, and most values of U, were fitted to measured formation enthalpies, which may have included this crystal's."]}, "caution": "Some of these results are doubtful; see the notes after them.", "structure": {"origin_choice": 2, "cell": {"a": 8.544}, "sites": [["Fe", "16c", 0, 0, 0], ["Ge", "8b", 0.375, 0.375, 0.375], ["O", "32e", 0.2531, 0.2531, 0.2531]], "relaxed_in": "PBE+U (U = 3.5 eV on Fe)", "starting_structure": "a measured one from the Crystallography Open Database", "before_relaxation": {"space_group": "Fd-3m", "origin_choice": 2, "cell": {"a": 8.413}, "sites": [["Fe", "16c", 0, 0, 0], ["Ge", "8b", 0.375, 0.375, 0.375], ["O", "32e", 0.2534, 0.2534, 0.2534]]}}, "values": {"volume_Å3_per_atom": 11.14, "density_g_per_cm3": 5.29, "formation_energy_eV_per_atom": -1.763, "band_gap_eV": 1.45, "least_direct_gap_eV": 1.45, "magnetic_order": "antiferromagnetic", "net_spin_moment_μB_per_formula_unit": 0.0, "largest_atomic_spin_moment_μB": 3.46}, "measured": ["Measured at an unlisted temperature: a = 8.413 Å (Welch et al., Mineralogical Magazine, 2001; COD 9009520). The relaxed volume is 4.7% larger. In the measured cell, the relaxed fractional coordinates put every atom within 0.01 Å of its measured place."], "notes_on_the_results": {"notes": ["Relaxed Fe₂GeO₄: space group Fd-3m, 14 atoms in the primitive cell, 11.14 Å³ per atom, 5.29 g/cm³", "Neighbours: Fe has 6 O at 2.16 Å [FeO₆ octahedron]. Ge has 4 O at 1.80 Å [GeO₄ tetrahedron]. O has 1 Ge at 1.80 Å and 3 Fe at 2.16 Å. The shortest Fe–Fe distance is 3.02 Å, Fe–Ge 3.54 Å and Ge–Ge 3.70 Å.", "Formation energy: −1.763 eV per atom, from Fe's fitted energy, Ge (space group Fd-3m) and O₂'s fitted energy.", "Magnetism: antiferromagnetic, with no net moment. Spins are opposed in 2/3 of the Fe–Fe pairs at 3.02 Å. The moments within atomic spheres, whose radii are about 0.4 of each atom's shortest bond and so grow with it, are Fe ±3.46 μB.", "This is the lowest state found from six collinear starts. On the structure relaxed from parallel spins, rougher runs with fewer k-points give the states these energies in meV per Fe, by the share of Fe–Fe pairs that are opposed: this order (2/3 at 3.02 Å and 1/3 at 5.23 Å), −14.5; 1/3 at 3.02 Å and 2/3 at 5.23 Å, −10.1; 2/3 at 3.02 Å and 2/3 at 5.23 Å, −8.1; half at 3.02 Å and half at 5.23 Å, −6.6; parallel, 0. With the full k-points, and relaxed only where that promised a gain, this state lies 14.4 meV per Fe below parallel spins. This order promised next to none, so its structure is the one to which the parallel start relaxed. The list leaves out the state without moments, which lies at +1747.", "Occupations of the d shells' natural orbitals, out of 1 for each spin, with U = 3.5 eV on Fe: Fe, majority 1.00 × 2, 0.99 × 3 and minority 0.98, 0.11 × 2, 0.04 × 2.", "These electrons may settle in several states, and this is the lowest that a search found in this cell.", "Band gap (PBE+U): 1.45 eV, direct. That is in the zone of the magnetic cell, which is twice as large as the crystal's primitive cell and folds its bands."]}, "run_times": {"this_calculation": ["PBE+U single point, 13 runs: from 5 s (14 atoms, 4×4×4 k-mesh, light settings) to 33 s (28 atoms, 108 k-points, spin-polarised) on 4 vCPUs (Intel Xeon), summing to 2.4 min.", "PBE+U search for the lowest filling of the orbitals, 2 runs (spin-polarised, light settings): 15 s (28 atoms, 8 k-points) and 1.8 min (14 atoms, 16 k-points) on 4 vCPUs (Intel Xeon).", "PBE+U relaxation (14 atoms, 4×4×4 k-mesh, spin-polarised, 5 steps): 9 s on 4 vCPUs (Intel Xeon).", "PBE+U single point with band energies (28 atoms, 108 k-points, bands at 64 k-points, spin-polarised): 27 s on 16 vCPUs (AMD EPYC).", "PBE+U single point with band energies (28 atoms, 108 k-points, bands at 5 k-points, spin-polarised): 28 s on 4 vCPUs (Intel Xeon).", "Together these used 28 vCPU-minutes."]}}